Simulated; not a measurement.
{"material": "amorphous Mo₇₄Si₂₆", "nominal_atomic_percent": {"Mo": 74.0, "Si": 26.0}, "how_its_cells_were_made": "The learned potential PET-MAD-S 1.6 cooled 6 melts of about 100 atoms (starting temperature 2300 to 2700 K) at 25 to 29 K/ps, with its pressure corrected to DFT's, to 45% of their starting temperature, and then to 300 K in a few ps. VASP, in r²SCAN at one k-point, without spin, then relaxed each glass's atoms and volume at 0 K. So fast a quench leaves more disorder than a real glass has, and the composition may really crystallise or unmix.", "cell": "Number 5 of 6. One cell's values scatter about the glass's.", "atoms_in_the_cell": {"Mo": 74, "Si": 26}, "structure": {"method": "A learned potential's quench, relaxed in r²SCAN by VASP.", "cubic_cell_side_angstrom": 11.46, "positions_angstrom": {"Mo": [[8.12, 10.11, 6.39], [1.23, 9.75, 1.22], [0.42, 5.37, 11.45], [8.7, 11.2, 3.95], [6.86, 6.61, 0.63], [5.04, 10.06, 7.74], [5.41, 1.58, 8.1], [1.29, 0.59, 10.86], [10.8, 10.54, 6.03], [9.31, 4.96, 1.6], [1.73, 11.18, 4.14], [8.08, 2.35, 8.66], [11.11, 0.6, 1.96], [4.61, 4.91, 7.26], [7.03, 6.17, 6.15], [9.63, 2.64, 3.06], [10.02, 5.98, 4.12], [2.94, 5.11, 9.8], [5.6, 4.37, 4.46], [11.16, 3.65, 5.14], [4.78, 8.27, 2.17], [6.93, 8.33, 8.1], [4.05, 1.15, 3.84], [5.84, 6.27, 9.47], [6.99, 3.2, 6.47], [5.71, 9.0, 10.76], [9.66, 0.92, 10.36], [3.76, 1.98, 10.65], [3.56, 3.91, 2.81], [10.83, 8.02, 11.06], [8.92, 6.72, 8.7], [2.24, 9.74, 6.64], [8.96, 1.79, 5.78], [1.53, 5.75, 4.29], [3.66, 7.83, 8.91], [2.39, 6.9, 6.73], [9.28, 7.72, 6.42], [9.78, 9.36, 8.71], [11.4, 2.79, 0.74], [4.19, 6.57, 4.46], [6.63, 1.9, 10.9], [9.62, 9.94, 1.35], [0.32, 6.31, 9.06], [6.94, 3.84, 1.98], [2.68, 6.09, 1.64], [7.32, 10.98, 8.92], [1.48, 1.45, 6.34], [5.29, 11.23, 1.09], [7.18, 9.23, 1.93], [3.29, 10.18, 11.13], [2.82, 3.87, 5.4], [1.31, 2.55, 3.41], [9.51, 4.56, 6.96], [0.08, 7.38, 2.17], [0.99, 2.83, 9.57], [2.56, 1.16, 1.51], [4.84, 4.41, 0.23], [7.28, 6.52, 3.38], [2.34, 8.36, 3.51], [7.53, 4.38, 10.67], [6.79, 2.01, 3.92], [7.86, 0.87, 1.78], [6.63, 8.67, 4.91], [10.8, 2.26, 7.68], [6.26, 0.28, 5.84], [0.35, 8.18, 4.98], [2.9, 0.29, 8.66], [0.34, 11.44, 8.43], [1.31, 4.44, 7.4], [1.39, 9.28, 9.48], [9.21, 8.61, 3.97], [10.05, 3.99, 9.81], [4.15, 9.72, 4.89], [8.2, 8.46, 10.71]], "Si": [[0.2, 8.45, 7.44], [7.38, 4.79, 8.24], [5.13, 11.39, 10.0], [2.28, 3.68, 0.48], [8.25, 4.25, 4.49], [11.19, 9.93, 3.34], [5.34, 3.71, 9.38], [4.88, 7.62, 6.67], [5.11, 2.17, 1.61], [9.36, 0.27, 7.84], [11.03, 1.05, 4.51], [7.6, 10.82, 11.33], [0.2, 4.68, 2.47], [10.96, 10.4, 10.77], [3.16, 2.86, 8.11], [8.89, 2.72, 0.49], [9.06, 7.47, 1.68], [3.4, 10.4, 2.42], [11.35, 6.13, 6.31], [9.32, 6.12, 10.99], [4.32, 6.97, 11.4], [5.18, 5.78, 2.3], [1.89, 7.45, 11.1], [4.77, 2.44, 5.85], [3.71, 0.32, 6.27], [6.08, 10.86, 3.48]]}}, "density": {"method": "The volume that VASP's r²SCAN gave after the learned potential's quench.", "known_error": "Against 31 measured amorphous metals it was 3% high on average, and its root-mean-square error in a change was 9%.", "g_per_cm3": 8.64}, "resistivity": {"method": "Calculated by the Kubo–Greenwood formula, in r²SCAN without spin, by our plane-wave PAW DFT code, at 500 eV on a shifted 3×3×3 mesh. The formula's delta function is broadened to a half-width of 0.1 eV at 1/e of its height. The conductivity is averaged over the axes. The structure is VASP's relaxed one, with no thermal motion, so the temperature enters only by the Fermi function. Spin–orbit coupling, localisation beyond the cell, and a real sample's impurities, voids and surfaces are left out.", "known_error": "It narrowly missed our bar on 93 measured amorphous metals with under 40% of Mn, Fe and Co. It was about 10% low on average, and the root-mean-square error of the logarithm was 26% (32% among films), against 53% for one constant. By a split made afterwards, the 71 that are based on transition metals give 21% against 28%, with 83% of clearly different pairs in the right order, where our bar is 85%. All ten that measure over 300 µΩ cm came out at 0.4 to 0.7 of that. Only one of the 93 held nitrogen, and none was a boride or phosphide of an early transition metal.", "cautions": ["Some of these results are doubtful; see the notes after them."], "at_300_k_microohm_cm": 154.0, "at_other_broadenings_microohm_cm": {"0.05 eV": 152.0, "0.2 eV": 148.0, "0.4 eV": 139.0}, "notes_on_the_results": {"cautions": ["In this cell, the program found no broadening at which the conductivity is level at 300 K.", "Among the checked alloys that were calculated at 100 to 200 µΩ cm, one constant did as well as this method (22%), so a small difference from another such alloy may not be real."]}}, "density_of_states": {"method": "Our sums over the same levels, in r²SCAN without spin, by our plane-wave PAW DFT code, each broadened by exp(−x²/s²) with s = 0.15 eV, and counting both spins.", "known_error": "It wasn't checked against measurements. A measured Sommerfeld coefficient is larger than the bare one, by the electrons' coupling to vibrations and spins.", "at_the_fermi_level_per_ev_and_atom": 0.65}, "run_times": ["r²SCAN ground state and Kubo–Greenwood sums in our DFT code (100 atoms): 215 s on 16 vCPUs (AMD EPYC)."]}